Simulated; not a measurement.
{"formula": "Ba2Ir7O18", "space_group": "P-1", "property": "band gap", "method": {"name": "HSE06, without phonons or spin–orbit coupling", "program": "dft", "known_error": "In our one test on a magnet of a 4d or 5d metal HSE06's gap was about 2 eV wider than the measured one, and in 44 magnetic insulators of 3d metals it missed by 0.7 eV on average."}, "notes": ["Whether the gap is direct is judged in the zone of the magnetic cell, which is twice as large as the crystal's primitive cell and folds its bands.", "HSE06 with spin–orbit coupling isn't set up here for magnets.", "Spin–orbit coupling, which is left out, may change this gap.", "An atomic sphere holds only a third to three quarters of a 4d or 5d ion's spin.", "The remaining notes are on the crystal's structure and ground state.", "Without a U, r²SCAN can turn an insulating oxide or halide with moments into a metal.", "The magnetic orders were compared without spin–orbit coupling, which is strong on Ir, and can change which is lowest.", "r²SCAN can give a metal moments that are too large, or that the real one lacks, and can choose the wrong order."], "caution": "Some of these results are doubtful; see the notes after them.", "values": {"band_gap_eV": 0.76, "gap_type": "indirect", "least_direct_gap_eV": 0.79, "band_gap_with_spin_orbit_eV": null, "sizes_of_the_largest_moments_within_atomic_spheres_μB": {"Ir": 0.65, "O": 0.36}}, "structure": {"cell": {"a": 6.787, "b": 7.09, "c": 7.592, "alpha": 92.66, "beta": 95.89, "gamma": 115.02}, "sites": [["Ba", "2i", 0.3152, 0.6876, 0.1234], ["Ir", "1a", 0, 0, 0], ["Ir", "2i", 0.1736, 0.3776, 0.699], ["Ir", "2i", 0.1911, 0.8726, 0.6847], ["Ir", "2i", 0.3959, 0.2801, 0.3842], ["O", "2i", 0.0778, 0.2759, 0.9224], ["O", "2i", 0.0941, 0.6, 0.7766], ["O", "2i", 0.0981, 0.1276, 0.251], ["O", "2i", 0.0984, 0.7639, 0.4424], ["O", "2i", 0.2735, 1.0009, 0.9292], ["O", "2i", 0.2787, 0.1652, 0.6121], ["O", "2i", 0.3172, 0.5069, 0.4851], ["O", "2i", 0.4722, 0.555, 0.8097], ["O", "2i", 0.4933, 0.92, 0.6694]], "relaxed_in": "r²SCAN", "starting_structure": "a guess, made by putting other elements into another crystal's structure, and relaxing or resizing it with learned potentials"}, "ground_state": {"method": "r²SCAN", "program": "dft", "energy_above_hull_meV_per_atom": 0, "band_gap_eV": 0.0, "band_gap_with_spin_orbit_eV": 0.0, "magnetic_order": "antiferromagnetic", "kind_of_order_is_decided_in_this_method": false}, "notes_on_the_results": {"notes": ["HSE06 can hold up moments and open a false gap in a compound of a 4d or 5d metal that is really a metal, as many ruthenates and molybdates are.", "The structure was relaxed as a metal's, since r²SCAN leaves it no gap.", "The remaining notes are on the crystal's structure and ground state.", "The magnetic order is undecided, since the lowest states are too close to rank with confidence.", "Spin–orbit coupling takes the ground state's density of states at the Fermi level from 0.35 to 0.45 per eV per atom.", "Spin–orbit coupling takes the ground state's largest spin moment from 0.32 to 0.13 μB."]}, "run_times": {"this_property": ["HSE06 single point with band energies, 2 runs (54 atoms, 12 k-points, spin-polarised): 3.1 min (bands at 7 k-points) and 4.8 min (bands at 14 k-points) on 32 vCPUs (AMD EPYC).", "PBEsol+U single point, 8 runs (54 atoms, 6 k-points, spin-polarised): 25 s to 1.7 min each on 4 vCPUs (AMD EPYC), summing to 5.1 min.", "PBEsol+U search for the lowest filling of the orbitals (54 atoms, 6 k-points, spin-polarised, light settings): 2.1 min on 4 vCPUs (AMD EPYC).", "HSE06 single point with band energies (54 atoms, 12 k-points, bands at 14 k-points, spin-polarised): 31 min on 32 vCPUs (AMD EPYC).", "Together these used 21 vCPU-hours."]}}